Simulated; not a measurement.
{"formula": "WMo2Si6", "space_group": "C222", "property": "relaxed structure and formation energy", "method": {"name": "r²SCAN", "program": "our DFT code", "known_error": "On alloys and other crystals with few anions or none in our tests, it missed measured formation enthalpies by 0.05 eV per atom and volumes by 1.5% on average. Its competing phases and elements may have used any of our builds. Put on one zero, their energies agreed within 0.13 meV per atom in nine of ten, but about one magnetic run in fifty ended in another state."}, "notes": ["A learned potential took the relaxation's first steps, and DFT finished it. No distortion of lower symmetry was looked for, except any that an order of spins or orbitals brings, so the crystal may be unstable against one.", "The values with spin–orbit coupling rest on a further run, with no atom moved. All the others leave it out. In our tests on six compounds, our DFT code and VASP differed by 0.01 eV per atom on average in the coupling's effect on the formation energy.", "The hull is built from a list of measured and predicted phases of these elements, in the same method. Most of those were relaxed by a learned potential and then loosely by DFT, which in a few left the potential's cell as it was.", "In our tests the cohesive energies of 22 transition metals missed by 0.4 eV per atom on average, and a compound carries its elements' errors in proportion.", "A label such as Si1 counts that element's sites, in the structure's order.", "The formation energy is relative to bcc W, bcc Mo and diamond Si.", "Our list of phases has no other structure of this formula, so none was compared."], "caution": "Some of these results are doubtful; see the notes after them.", "structure": {"cell": {"a": 4.584, "b": 7.936, "c": 6.586}, "sites": [["W", "2a", 0, 0, 0], ["Mo", "4k", 0.25, 0.25, 0.6665], ["Si", "4g", 0, 0.3355, 0], ["Si", "8l", 0.2449, 0.4181, 0.3339]], "relaxed_in": "r²SCAN", "before_relaxation": {"source": "a calculated one from the Alexandria database", "space_group": "C222", "cell": {"a": 4.615, "b": 7.986, "c": 6.624}, "sites": [["W", "2a", 0, 0, 0], ["Mo", "4k", 0.25, 0.25, 0.6665], ["Si", "4g", 0, 0.3354, 0], ["Si", "8l", 0.2449, 0.418, 0.3339]]}}, "values": {"formation_energy_eV_per_atom": -0.376, "energy_above_hull_meV_per_atom": 43, "cohesive_energy_eV_per_atom": 5.62, "band_gap_eV": 0.0, "states_at_fermi_level_per_eV_per_atom": 0.007, "unenhanced_sommerfeld_coefficient_mJ_per_K2_per_mol_of_atoms": 0.016, "density_g_per_cm3": 7.54, "volume_Å3_per_atom": 13.31, "magnetic_order": "none", "formation_energy_with_spin_orbit_eV_per_atom": -0.366, "band_gap_with_spin_orbit_eV": 0.0, "states_at_fermi_level_with_spin_orbit_per_eV_per_atom": 0.007, "dimensions_of_bonding": 3, "is_polar": false, "nearest_neighbours_Å": {"Si–Si": 2.55, "Mo–Si": 2.57, "W–Si": 2.57}, "neighbours": {"W": "10 Si (4 at 2.57, 4 at 2.64 and 2 at 2.66 Å) and 4 Mo at 3.17 Å", "Mo": "10 Si (4 at 2.57, 4 at 2.63 and 2 at 2.67 Å), 2 Mo at 3.17 Å and 2 W at 3.17 Å", "Si1": "5 Si (2 at 2.55, 1 at 2.61 and 2 at 2.66 Å), 2 Mo at 2.57 Å and 3 W (2 at 2.64 and 1 at 2.66 Å)", "Si2": "5 Si at 2.55 to 2.68 Å, 4 Mo (1 at 2.57, 2 at 2.63 and 1 at 2.67 Å) and 1 W at 2.57 Å"}, "lowest_mixture_of_other_formulas": [{"formula": "WMo3Si8", "space_group": "P4/mmm", "share_of_atoms": 0.667, "formation_energy_eV_per_atom": -0.432, "structure_is_from": "our own calculations"}, {"formula": "WMoSi4", "space_group": "P4/mmm", "share_of_atoms": 0.333, "formation_energy_eV_per_atom": -0.392, "structure_is_from": "the Materials Project"}], "energy_above_that_mixture_meV_per_atom": 43}, "notes_on_the_results": {"notes": ["The states at the Fermi level are averaged over about 0.1 eV. The mesh of k-points doesn't resolve so few, so they and the Sommerfeld coefficient are only rough.", "No lower state came from starting with parallel spins.", "Any gap is under 0.05 eV, as the valence and conduction bands touch or nearly do. They are at most 0.04 eV apart.", "With spin–orbit coupling any gap is at most 0.04 eV.", "Its bands, in r²SCAN, touch or overlap only slightly, and that functional can close a real gap."]}, "run_times": {"relaxation_and_ground_state": ["The learned potential PET-MAD, first guess at the structure, which DFT may not use (9 atoms): 14 s on 4 vCPUs (AMD EPYC).", "Our DFT code, r²SCAN single point, 6 runs (9 atoms): from 10 s (288 k-points, light settings) to 21 s (768 k-points) on 4 vCPUs, summing to 96 s.", "Our DFT code, r²SCAN relaxation (9 atoms, 180 k-points, 6 steps): 21 s on 4 vCPUs (Intel Xeon).", "Our DFT code, r²SCAN relaxation (9 atoms, 320 k-points, 2 steps): 6 s on 16 vCPUs (AMD EPYC).", "Our DFT code, r²SCAN single point with band energies, 2 runs (9 atoms, 360 k-points): 12 s (bands at 301 k-points) and 25 s (bands at 1,078 k-points) on 16 vCPUs (AMD EPYC).", "Our DFT code, r²SCAN single point with band energies, 2 runs (9 atoms, 360 k-points): 19 s (bands at 10 k-points) and 20 s (bands at 19 k-points) on 4 vCPUs (Intel Xeon).", "Our DFT code, r²SCAN single point with density of states (9 atoms, 180 k-points, 1,440-point k-mesh for the density of states): 11 s on 16 vCPUs (AMD EPYC).", "Our DFT code, r²SCAN+SOC single point with density of states (9 atoms, 180 k-points, 1,440-point k-mesh for the density of states): 49 s on 16 vCPUs (AMD EPYC).", "Our DFT code, r²SCAN+SOC single point with band energies (9 atoms, 180 k-points, bands at 10 k-points): 10 s on 16 vCPUs (AMD EPYC).", "Together these used 41 vCPU-minutes."]}}